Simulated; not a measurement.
{"property": "segregation of a dopant, solute or vacancy to a planar fault", "host": "Cu", "host_structure": "fcc", "fault": "extrinsic stacking fault on (1 1 1)", "guest": "Sc on a site of Cu", "series": ["Guests on sites of Cu at the extrinsic stacking fault on (1 1 1) in fcc Cu"], "definition": "A segregation energy is that of the cell with the guest at a site, less that with it at the reference, 12.4 Å from the fault's middle. A negative one means that the fault binds the guest.", "method": "r²SCAN, with plane waves and PAW, in a fixed periodic cell of 156 sites, in which the faults lie 27 Å apart and the guest 8.8 Å from its images. The learned potential PET-MAD, which knows no charge, relaxed 15 starts, with the guest or its neighbours pushed off each site. r²SCAN relaxed every atom, from each ideal site, keeping each start's symmetry. The plane waves faded out smoothly about a cutoff of 450 eV, with Gaussian smearing of 0.2 eV, and energies are taken to zero width. It was relaxed on 4×4×1 k-points, and its energy is on 7×7×2. The DFT code's search for lower electronic states ran on each final structure, on the coarser mesh, and included magnetic ones. PBEsol and RPBE repeated the main sites as single points on r²SCAN's structures, at 360 and 360 eV. The structures were scaled by 0.997 for PBEsol and 1.027 for RPBE, which brings the pure host to that functional's own volume. There is no spin–orbit coupling, and no vibration or temperature. Neighbours are listed out to 3.08 Å, or to 1.22 times the nearest one's distance if that is more.", "known_errors": "No segregation energy has been checked directly. The changes that they imply in an intrinsic fault's energy missed their check against four measured alloys of Cu and Ag, with 5 to 10% of solute: all fell, as measured, but the median error was 75% (8 mJ/m²), and the three of Cu fell too far. Wider or longer cells, or denser k-meshes, moved the energies of ten substitutional solutes in nonmagnetic elemental metals by 0.005 eV (5%) on average, and at most by 0.02. Larger cells weren't tried in compounds. A search with three times the starts and no symmetry changed one of 13 cases drawn at random, none of them an interstitial, by over 0.01 eV. That was Ni in TiN, by 0.06, which can leave its site in several directions. A metal's expansion is an estimate, corrected by the finer mesh's stress and a guessed stiffness, and can differ by 0.05 Å from its relaxed structure's.", "segregation_energy_on_the_site_nearest_the_fault's_middle_eV": {"r2SCAN": -0.05, "PBEsol": -0.048, "RPBE": -0.041}, "agreement": "The methods agree on the sign. They span 0.009, or 19% of their mean size.", "sites": [{"height_ang": 0.0, "segregation_energy_eV": {"r2SCAN": -0.05, "PBEsol": -0.048, "RPBE": -0.041}, "r2SCAN": {"without_the_guest": {"stacking": "cubic", "neighbours_ang": "12 Cu at 2.529", "bader_charge_e": 0.0}, "neighbours_ang": "6 Cu at 2.602, 6 Cu at 2.625", "move_off_the_site_ang": 0.0, "bader_charge_e": 1.51, "segregation_on_the_coarser_mesh_eV": -0.025}}, {"height_ang": -2.07, "segregation_energy_eV": {"r2SCAN": -0.021, "PBEsol": -0.018, "RPBE": -0.018}, "r2SCAN": {"without_the_guest": {"stacking": "hexagonal", "neighbours_ang": "12 Cu at 2.530", "bader_charge_e": 0.0}, "neighbours_ang": "6 Cu at 2.603, 6 Cu at 2.628", "move_off_the_site_ang": 0.0, "bader_charge_e": 1.52, "segregation_on_the_coarser_mesh_eV": 0.012}}, {"height_ang": -4.14, "segregation_energy_eV": {"r2SCAN": -0.033}, "r2SCAN": {"without_the_guest": {"stacking": "cubic", "neighbours_ang": "9 Cu at 2.528, 3 Cu at 2.532", "bader_charge_e": 0.0}, "neighbours_ang": "6 Cu at 2.602, 3 Cu at 2.619, 3 Cu at 2.630", "move_off_the_site_ang": 0.01, "bader_charge_e": 1.51, "segregation_on_the_coarser_mesh_eV": -0.019}}, {"height_ang": -10.33, "segregation_energy_eV": {"r2SCAN": -0.002}, "r2SCAN": {"without_the_guest": {"stacking": "cubic", "neighbours_ang": "12 Cu at 2.528", "bader_charge_e": 0.0}, "neighbours_ang": "6 Cu at 2.601, 6 Cu at 2.624", "move_off_the_site_ang": 0.0, "bader_charge_e": 1.51, "segregation_on_the_coarser_mesh_eV": -0.002}}, {"height_ang": -12.39, "role": "the reference", "stands_at_eV": 0.0, "r2SCAN": {"without_the_guest": {"stacking": "cubic", "neighbours_ang": "12 Cu at 2.528", "bader_charge_e": 0.0}, "neighbours_ang": "6 Cu at 2.601, 6 Cu at 2.624", "move_off_the_site_ang": 0.0, "bader_charge_e": 1.51}}], "change_in_the_fault's_energy_for_each_percent_of_those_sites_mJ_per_m2": {"about": "It's an estimate for dilute guests spread at random, with no segregation. One part sums the energies on the 5 atomic planes of Cu nearest the fault, and is uncertain by about 0.7, from the reference alone. The other is from the fault's own stress, as each per cent changes the lattice by +0.274%, taken as alike along all axes.", "r2SCAN": -3.7, "its_parts": {"from_the_sites": -4.5, "from_the_lattice": 0.9}}, "relaxation_volume_at_the_reference_from_the_cell's_pressure_r2SCAN_ang3": 9.4, "clean_fault_r2SCAN": {"energy_mJ_per_m2": 52.7, "expansion_along_the_normal_ang": 0.01, "volume_for_each_site_ang3": 11.43}, "perfect_crystal_r2SCAN": {"space_group": "Fm-3m (225)", "unstrained_cell_to_which_the_indices_refer": {"a_ang": 3.576, "b_ang": 3.576, "c_ang": 3.576, "alpha": 90.0, "beta": 90.0, "gamma": 90.0}, "bulk_modulus_at_fixed_shape_and_sites_GPa": 162}, "structures_r2SCAN": {"about": "The atoms are those nearest the guest, in Å from it, with z along the fault's normal.", "cell_ang": [[7.585, -4.379, 0.0], [0.0, 8.759, 0.0], [0.0, 0.0, 26.848]], "at_a_height_of_0.0_ang": ["Sc 0.000 0.000 0.000", "Cu 1.301 2.253 0.000", "Cu 2.602 0.000 0.000", "Cu -1.301 -2.253 0.000", "Cu 1.301 -2.253 0.000", "Cu -2.602 0.000 0.000", "Cu -1.301 2.253 0.000", "Cu -1.310 -0.757 -2.145", "Cu 0.000 1.513 -2.145", "Cu -1.310 0.757 2.145", "Cu 1.310 -0.757 -2.145", "Cu 0.000 -1.513 2.145", "Cu 1.310 0.757 2.145", "Cu -2.507 -1.447 2.075", "Cu 2.507 1.447 -2.075", "Cu 2.507 -1.447 2.075", "Cu 0.000 -2.894 -2.075", "Cu 0.000 2.894 2.075", "Cu -2.507 1.447 -2.075", "Cu 0.000 0.000 -4.161", "Cu 0.000 0.000 4.161", "Cu 3.793 2.190 0.000", "Cu 0.000 4.379 0.000", "Cu 3.793 -2.190 0.000", "Cu -1.263 3.669 -2.084", "Cu -2.546 2.929 2.084", "Cu 2.546 -2.929 -2.084", "Cu 1.263 -3.669 2.084"], "at_the_reference": ["Sc 0.000 0.000 0.000", "Cu 1.301 2.253 0.000", "Cu 2.601 0.000 0.000", "Cu -1.301 -2.253 0.000", "Cu 1.301 -2.253 0.000", "Cu -2.601 0.000 0.000", "Cu -1.301 2.253 0.000", "Cu 1.305 0.754 -2.148", "Cu -1.305 -0.754 2.148", "Cu 1.305 -0.754 2.148", "Cu 0.000 -1.507 -2.148", "Cu 0.000 1.507 2.148", "Cu -1.305 0.754 -2.148", "Cu 2.507 1.448 2.067", "Cu 0.000 -2.895 2.067", "Cu -2.507 1.448 2.067", "Cu -2.507 -1.448 -2.067", "Cu 2.507 -1.448 -2.067", "Cu 0.000 2.895 -2.067", "Cu 3.792 2.190 -0.001", "Cu 0.000 -4.379 -0.001", "Cu -3.792 2.190 -0.001", "Cu 2.547 -2.927 2.082", "Cu -1.261 3.670 2.082", "Cu 1.261 -3.670 -2.082", "Cu -2.547 2.927 -2.082", "Cu 1.264 0.730 4.167", "Cu 0.000 -1.460 4.167", "Cu -1.264 0.730 4.167", "Cu -1.264 -0.730 -4.168"]}, "run_times": ["r²SCAN relaxation of the perfect crystal, in the DFT code (1 atoms): 12 s on 8 vCPUs (AMD EPYC).", "r²SCAN relaxation of a fault, with single points of it and of the perfect crystal, in the DFT code (13 atoms): 270 s on 16 vCPUs (AMD EPYC).", "a search of a guest's sites and forms on the learned potential PET-MAD (156 atoms): 43 s on 16 vCPUs (Intel Xeon).", "r²SCAN runs of the wide cell without a guest, in the DFT code, 2 runs (156 atoms): 81 to 492 s each on 16 vCPUs (AMD EPYC, Intel Xeon).", "r²SCAN relaxation and single point of a guest at one site, in the DFT code, 5 runs (156 atoms): 1,061 to 2,397 s each on 16 vCPUs (AMD EPYC, AMD EPYC 9755, Intel Xeon, Intel Xeon 6975P-C).", "PBEsol search for the perfect crystal's volume, in the DFT code (1 atoms): 4 s on 8 vCPUs (AMD EPYC).", "PBEsol single points on r²SCAN's structures, in the DFT code, 3 runs (156 atoms): 476 to 1,846 s each on 16 vCPUs (Intel Xeon, Intel Xeon 6975P-C).", "RPBE search for the perfect crystal's volume, in the DFT code (1 atoms): 6 s on 8 vCPUs (AMD EPYC).", "RPBE single points on r²SCAN's structures, in the DFT code, 3 runs (156 atoms): 326 to 561 s each on 16 vCPUs (AMD EPYC, Intel Xeon 6975P-C)."]}